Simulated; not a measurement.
{"series": "On the fivefold site of the (01-12) face of a trifluoride of corner-sharing octahedra, Hacac hands one acac to a metal atom, and leaves with one of the surface's halogen atoms", "what_changes": "the compound", "about": "These values are gathered from the members' own records, and the series may have further members that aren't given here. A pair of members is compared in the methods that have both. The methods disagree on it if two put it in opposite orders, each by more than any stated margin, and it's otherwise too close to tell if one is within that margin. Signs are counted likewise. A percentage is null where the mean size is within the margin. Agreement between methods doesn't show that they're right.", "quantities": [{"quantity": "the adsorption energy, in eV", "methods_and_checks": ["A model of a step in thermal atomic layer etching. Materials and reagents are varied systematically, so this pair needn't be a known or workable etch. A star marks what is bound to the surface. Each gas is the one written molecule, though some would condense or form dimers, as those of Al and Ga do strongly. Plane-wave PAW DFT on slabs in the DFT code, with no zero-point terms. A learned potential proposed the structures, r²SCAN+rVV10 converged them, and any other method is a single point on those. This sort missed our check against the temperatures at which chlorosilanes begin to exchange Cl for F on fluoride powders, which tests only an order. Over 14 cases, the path's highest point over the free reagent in r²SCAN+rVV10 put 16 of 22 like pairs (73%) in the measured order, where the mark was 75% and chance gives 50%. No other reagent or sort of surface was tested. Si(CH₃)₄, which doesn't react, lay above SiCl₄ on 5 of the 5 fluorides that have both values, where the mark was 5 of 6. No single step's measured barrier was found. RPBE has no dispersion term, so can put a state that dispersion binds, as it does a large adsorbed molecule, far too high. The methods' agreement is therefore also counted without it. A search with twice the effort and another seed led DFT to a highest saddle or a product over 0.1 eV lower in 8 of 28 repeated cases (by up to 1.19 eV), and to another sort of outcome in 3. On bare oxides alone, it found a lower one in 4 of 7. "], "members": [{"member": "AlF₃", "note": "F* + Hacac → acac* + HF. acac is acetylacetonate.", "r²SCAN+rVV10": -2.41, "HSE06-D3(BJ)": -2.22, "rev-vdW-DF2": -2.08, "RPBE": -0.99, "ωB97M-V": -2.38}, {"member": "GaF₃", "note": "F* + Hacac → acac* + HF. acac is acetylacetonate.", "r²SCAN+rVV10": -2.27, "HSE06-D3(BJ)": -2.02, "rev-vdW-DF2": -1.9, "RPBE": -0.79, "ωB97M-V": -2.22}], "agreement": {"margin": 0.03, "all methods but RPBE": {"on_each_member's_sign": {"agree": 2, "disagree": 0}, "on_each_pair's_order": {"agree": 1, "disagree": 0}}, "all methods": {"on_each_member's_sign": {"agree": 2, "disagree": 0}, "on_each_pair's_order": {"agree": 1, "disagree": 0}}, "HSE06-D3(BJ) against r²SCAN+rVV10": {"on_each_member's_sign": {"agree": 2, "disagree": 0}, "on_each_pair's_order": {"agree": 1, "disagree": 0}, "mean_difference": 0.22, "mean_absolute_difference_as_percent_of_the_mean_size": 9.4, "mean_absolute_difference_in_changes_between_members_as_percent_of_their_mean_size": 42.9}, "rev-vdW-DF2 against r²SCAN+rVV10": {"on_each_member's_sign": {"agree": 2, "disagree": 0}, "on_each_pair's_order": {"agree": 1, "disagree": 0}, "mean_difference": 0.35, "mean_absolute_difference_as_percent_of_the_mean_size": 15.0, "mean_absolute_difference_in_changes_between_members_as_percent_of_their_mean_size": 28.6}, "ωB97M-V against r²SCAN+rVV10": {"on_each_member's_sign": {"agree": 2, "disagree": 0}, "on_each_pair's_order": {"agree": 1, "disagree": 0}, "mean_difference": 0.04, "mean_absolute_difference_as_percent_of_the_mean_size": 1.7, "mean_absolute_difference_in_changes_between_members_as_percent_of_their_mean_size": 14.3}, "RPBE against r²SCAN+rVV10": {"on_each_member's_sign": {"agree": 2, "disagree": 0}, "on_each_pair's_order": {"agree": 1, "disagree": 0}, "mean_difference": 1.45, "mean_absolute_difference_as_percent_of_the_mean_size": 62.0, "mean_absolute_difference_in_changes_between_members_as_percent_of_their_mean_size": 42.9}}}, {"quantity": "the reaction energy, in eV", "methods_and_checks": ["A model of a step in thermal atomic layer etching. Materials and reagents are varied systematically, so this pair needn't be a known or workable etch. A star marks what is bound to the surface. Each gas is the one written molecule, though some would condense or form dimers, as those of Al and Ga do strongly. Plane-wave PAW DFT on slabs in the DFT code, with no zero-point terms. A learned potential proposed the structures, r²SCAN+rVV10 converged them, and any other method is a single point on those. This sort missed our check against the temperatures at which chlorosilanes begin to exchange Cl for F on fluoride powders, which tests only an order. Over 14 cases, the path's highest point over the free reagent in r²SCAN+rVV10 put 16 of 22 like pairs (73%) in the measured order, where the mark was 75% and chance gives 50%. No other reagent or sort of surface was tested. Si(CH₃)₄, which doesn't react, lay above SiCl₄ on 5 of the 5 fluorides that have both values, where the mark was 5 of 6. No single step's measured barrier was found. RPBE has no dispersion term, so can put a state that dispersion binds, as it does a large adsorbed molecule, far too high. The methods' agreement is therefore also counted without it. A search with twice the effort and another seed led DFT to a highest saddle or a product over 0.1 eV lower in 8 of 28 repeated cases (by up to 1.19 eV), and to another sort of outcome in 3. On bare oxides alone, it found a lower one in 4 of 7. "], "members": [{"member": "AlF₃", "note": "F* + Hacac → acac* + HF. acac is acetylacetonate.", "r²SCAN+rVV10": -1.24, "HSE06-D3(BJ)": -1.21, "rev-vdW-DF2": -1.03, "RPBE": -0.22, "ωB97M-V": -1.32}, {"member": "GaF₃", "note": "F* + Hacac → acac* + HF. acac is acetylacetonate. The surface after is in the lowest form that was found with the ligand on that atom, and not the path's own.", "r²SCAN+rVV10": -1.24, "rev-vdW-DF2": -1.01, "RPBE": -0.17, "HSE06-D3(BJ)": -1.16, "ωB97M-V": -1.33}], "agreement": {"margin": 0.03, "all methods but RPBE": {"on_each_member's_sign": {"agree": 2, "disagree": 0}, "on_each_pair's_order": {"agree": 0, "disagree": 0, "too_close_to_tell": 1}}, "all methods": {"on_each_member's_sign": {"agree": 2, "disagree": 0}, "on_each_pair's_order": {"agree": 0, "disagree": 0, "too_close_to_tell": 1}}, "HSE06-D3(BJ) against r²SCAN+rVV10": {"on_each_member's_sign": {"agree": 2, "disagree": 0}, "on_each_pair's_order": {"agree": 0, "disagree": 0, "too_close_to_tell": 1}, "mean_difference": 0.055, "mean_absolute_difference_as_percent_of_the_mean_size": 4.4, "mean_absolute_difference_in_changes_between_members_as_percent_of_their_mean_size": null}, "rev-vdW-DF2 against r²SCAN+rVV10": {"on_each_member's_sign": {"agree": 2, "disagree": 0}, "on_each_pair's_order": {"agree": 0, "disagree": 0, "too_close_to_tell": 1}, "mean_difference": 0.22, "mean_absolute_difference_as_percent_of_the_mean_size": 17.7, "mean_absolute_difference_in_changes_between_members_as_percent_of_their_mean_size": null}, "ωB97M-V against r²SCAN+rVV10": {"on_each_member's_sign": {"agree": 2, "disagree": 0}, "on_each_pair's_order": {"agree": 0, "disagree": 0, "too_close_to_tell": 1}, "mean_difference": -0.085, "mean_absolute_difference_as_percent_of_the_mean_size": 6.9, "mean_absolute_difference_in_changes_between_members_as_percent_of_their_mean_size": null}, "RPBE against r²SCAN+rVV10": {"on_each_member's_sign": {"agree": 2, "disagree": 0}, "on_each_pair's_order": {"agree": 0, "disagree": 0, "too_close_to_tell": 1}, "mean_difference": 1.04, "mean_absolute_difference_as_percent_of_the_mean_size": 84.3, "mean_absolute_difference_in_changes_between_members_as_percent_of_their_mean_size": null}}}]}